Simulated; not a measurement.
{"formula": "Sr3CaO4", "space_group": "Cmmm", "property": "point defect", "of": {"defect": "La on Sr's site", "site": ["Sr", "4f", 0.25, 0.25, 0.5]}, "method": {"name": "r²SCAN supercell at one k-point, searched from several starting structures in PBEsol, corrected for its size, and set against HSE06's band edges", "program": "VASP 6.6.1, with our DFT code for the band edges and the permittivity, and pydefect 0.10.1 for the correction"}, "notes": ["The remaining notes are on the crystal's structure and ground state.", "The gap in r²SCAN is typically 20 to 30% too narrow, by our tests."], "caution": "Some of these results are doubtful; see the notes after them.", "values": {"host_band_gap_eV": 4.81, "stable_charges": [1, 0], "transition_levels": [{"charges": "+1/0", "above_valence_band_eV": 4.79, "below_conduction_band_eV": 0.02, "kind": "shallow donor"}], "formation_energy_with_fermi_level_at_valence_band_top_eV": {"+1": -4.11, "0": 0.69}, "formation_energy_with_fermi_level_in_mid_gap_eV": -1.7, "growth_for_these_energies": {"favours_the_defect": "most", "chemical_potentials_from_elements_at_0_K_eV": {"La": -0.28, "Sr": 0.0}, "in_equilibrium_with": ["the phases into which the crystal would decompose, in its place", "elemental Sr", "solid SrO from the Materials Project", "solid La₂O₃ from the Materials Project"]}}, "structure": {"cell": {"a": 7.181, "b": 10.146, "c": 3.587}, "sites": [["Sr", "2a", 0, 0, 0], ["Sr", "4f", 0.25, 0.25, 0.5], ["Ca", "2b", 0.5, 0, 0], ["O", "4h", 0.2589, 0, 0.5], ["O", "4i", 0, 0.2551, 0]], "relaxed_in": "r²SCAN", "starting_structure": "a calculated one from the Alexandria database"}, "ground_state": {"method": "r²SCAN", "program": "our DFT code", "energy_above_hull_meV_per_atom": 27, "magnetic_order": "none"}, "notes_on_the_results": {"notes": ["Charges from +1 to −1 were calculated, in a supercell of 48 atoms whose images lie 9.5 Å apart. There, at one mean-value k-point, away from Γ, VASP relaxed ten defect structures with PBEsol, and then, with r²SCAN, the best at each charge that the defect held. A relaxation stops, often at its first step in the second functional, once it is predicted to gain under 4 meV more in the first or 8 meV in the second, and that gain is counted. One that runs out of steps may have up to 50 meV left. The size correction (after Kumagai and Oba) uses a static permittivity of 17.9 to 18.6 by axis. Of two sites it is on the one that is lowest at a charge of +1, by 0.21 eV in PBEsol. Its other charges were started only there, and on another site its levels may differ.", "Aligned by the mean electrostatic potential, HSE06's valence-band top lies 0.75 eV below r²SCAN's, and its conduction-band bottom 0.32 eV above r²SCAN's, whose gap is 3.74 eV with the supercell's settings. Unless it is said below, a deep level stays put while those edges move, so its depth changes by that edge's shift.", "The level (+1/0) is shallow: no deeper state of its electron was found by a search that began in PBEsol, and a hydrogen-like model with a calculated band mass of 0.54 free-electron masses binds it by roughly 0.022 eV.", "At a charge of +1, it has 6 O at 2.46 Å, where Sr had 6 O at 2.54 Å.", "These energies put the crystal 27 meV per atom above its competing phases of other formulas, which is within the functional's error, so it is taken as level with them, which narrows the chemical potentials' range or fixes them.", "Where La has a partly filled d or f shell, its levels are less sure, since r²SCAN misplaces such a shell. At a charge of −1 the extra electrons spread widely from each of the search's usual starting structures that settled in PBEsol, whose conduction band lies too low. So three distorted starting structures were relaxed again at a k-point where that band lies 0.64 eV higher. None gave a settled structure with those electrons localised in the gap. A DX centre isn't ruled out.", "O₂ is taken as no richer than at 1000 K and 1 bar, and all else is at 0 K. With the Fermi level less than 4.11 eV above the valence-band top its energy is below zero, so it would form until it had pushed the Fermi level back.", "Only the nearest neighbours are listed, so longer bonds may be left out. HSE06 often makes so wide a gap too narrow, by a few tenths of an eV or, in the widest, by over 2 eV, so levels may lie further from one edge or both than is given, and one just inside the true gap may be missed. The edges' error also passes into the formation energies of charged states, and of those with a shallow or localised carrier."], "on_the_method": {"known_error": "Twenty donors' levels were 0.15 eV from measured ones on average, but the seven deeper than 0.1 eV were 0.4 off and the worst 1.4; formation energies were 0.5 eV off for Schottky and Frenkel pairs, nearly all in halides, and a like calculation of neutral oxygen vacancies was 0.8 eV off."}}, "run_times": {"this_property": ["Our DFT code, r²SCAN single point (8 atoms, 80 k-points): 5 s on 4 vCPUs (AMD EPYC).", "Our DFT code, HSE06 single point with band energies, 2 runs (8 atoms, 54 k-points, bands at 1 k-point): 17 to 18 s each on 16 vCPUs (AMD EPYC).", "Our DFT code, r²SCAN single point with band energies (8 atoms, 128 k-points, bands at 4 k-points): 6 s on 4 vCPUs (AMD EPYC).", "Our DFT code, r²SCAN DFPT Γ-point phonons, permittivity and Born charges with their ground state (8 atoms, 80 k-points, further k-points of its own for the field's response): 9 s on 16 vCPUs (AMD EPYC).", "pydefect, finite-size charge corrections, 9 runs: 2 to 3 s each on 4 vCPUs, summing to 19 s.", "Its runs, timed or not, include those on the perfect crystal, and any on an element, but not those behind its hull of competing phases."]}}